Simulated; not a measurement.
{"guest": "Sc", "face": "tetragonal MoSi₂(112)", "about": "Sc in place of Si, from the face inwards. That bears on whether it gathers at the face of a growing film of MoSi2, or is buried in it. The face was cut from the crystal with a = 3.22, c = 7.87 Å, with Si outermost. Its outer atoms shift off their symmetric places, in patterns that lie within 0.02 eV a cell of one another.", "method": "Plane-wave PAW DFT in VASP 6.6.1, with its usual datasets at 450 eV. rev-vdW-DF2 made the structures, from the proposals of the learned potential PET-MAD. RPBE, BEEF-vdW and r²SCAN+rVV10 are single points on those, with all lengths scaled to each one's own lattice. The face is an ideal one, in a small cell with no other defect, and energies are electronic unless they say otherwise. The slab is Mo20Si48, 10.3 Å thick with its lowest 20 atoms held, in a cell of 0.83 nm² by 24 Å. Its k-mesh is 3×2 shifted for structures and 4×4 shifted for energies, which are extrapolated from a Gaussian smearing of 0.2 eV, and have a dipole correction. The slab's runs have no spin, and each state was tested for a magnet from one start in rev-vdW-DF2. As the clean slab relaxed, an atom moved by 0.34 Å from the ideal cut. Against rev-vdW-DF2's, lengths are +0.5% in RPBE, +0.0% in BEEF-vdW, -0.5% in r²SCAN+rVV10. The guest is counted from solid Sc, and the atom that it replaces from solid Si, which needn't be in equilibrium with this compound.", "search": "One Si atom was replaced in each of 4 of its planes. At each site, PET-MAD relaxed 32 starts up to 1.5 Å off the site, and DFT the lowest one or two that stayed within 2.4 Å of it and left the other atoms on theirs. Any structure in which whole planes of the film had slid was set aside, even if lower, since these values are for the unfaulted film. The guest may be lower between the atoms, on top of the face, or where a neighbour has filled the site, none of which is sought here, and nor is any barrier.", "known_errors": ["Our check against measurements, mostly quoted ones, had only lone atoms in pure metals, with no halogen and only two on a lattice site. It added the interstitials' zero-point energies. For the deepest H's energy against the enthalpy of solution in the bulk, in 14 cases (H), rev-vdW-DF2 was off by a mean 0.11 eV (24% of their mean size), and by 21% in the changes between them, which met our mark. The first figure is 42% in RPBE, 52% in BEEF-vdW and 23% in r²SCAN+rVV10. For the face's state against the deepest, beside the enthalpy of segregation, in 15 cases (C, S, Si and H), rev-vdW-DF2 was off by a mean 0.29 eV (23% of their mean size), and by 56% in the changes between them, which missed our mark. The first figure is 25% in RPBE, 25% in BEEF-vdW and 30% in r²SCAN+rVV10. Those on a lattice site were off by 0.70 eV (50%) and 0.75 eV (79%), against measurements that we had marked beforehand as weak.", "In random samples, the differences between a case's states and tops moved by a mean 0.01 eV (1% of their mean size) and at most 0.10 eV, in 174 cases, with two more k-points each way in rev-vdW-DF2. Lone atoms' formation energies then moved by a mean 0.01 eV (1% of their mean size) and at most 0.14 eV, in 171 cases. The Bader charges' grid wasn't tested.", "Our DFT code, a second code with its own datasets, differed on the energies between states and tops by a mean 0.02 eV (1% of their mean size) and at most 0.14 eV, in 122 cases, and in r²SCAN+rVV10 by a mean 0.02 eV (1% of their mean size) and at most 0.15 eV, in 122 cases. It didn't repeat the formation energies.", "On lattice sites, a larger slab moved those differences in rev-vdW-DF2 by a mean 0.11 eV (13% of their mean size) and at most 0.53 eV, in 18 cases, and the formation energies by a mean 0.09 eV (5% of their mean size) and at most 0.59 eV, in 20 cases.", "Between the atoms, a larger slab moved those differences in rev-vdW-DF2 by a mean 0.08 eV (4% of their mean size) and at most 0.37 eV, in 9 cases, and the formation energies by a mean 0.05 eV (4% of their mean size) and at most 0.20 eV, in 9 cases.", "With three times the starts, on the same potential, 1 of 119 states and 1 of 15 tops were new or over 0.05 eV lower."], "sites": [{"site_under_the_outermost_atoms_Å": 0.0, "the_guest_lies": "in the site", "formation_energy_eV": {"rev-vdW-DF2": -1.02, "RPBE": -0.93, "BEEF-vdW": -1.02, "r²SCAN+rVV10": -1.12, "range": "0.19 eV, 19% of their mean size", "signs": "agree"}, "energy_over_that_at_4.4_Å_eV": {"rev-vdW-DF2": -1.8, "RPBE": -1.91, "BEEF-vdW": -1.92, "r²SCAN+rVV10": -2.03, "range": "0.23 eV, 12% of their mean size", "signs": "agree"}, "in_rev-vdW-DF2": {"move_off_the_site_Å": 0.42, "height_over_the_clean_face's_outermost_atoms_Å": 0.36, "nearest_neighbours_Å": {"Mo": [2.67, 2.94], "Si": [2.76, 2.77, 2.78, 3.04, 3.06]}, "bader_charge_e": 1.29, "largest_move_of_a_film_atom_Å": 0.18, "it_and_its_neighbours_Å": "Sc 0.00 0.00 0.36; Mo 0.01 -2.16 -1.21; Si -2.23 1.41 -0.44; Si 2.25 1.41 -0.44; Si 0.01 0.22 -2.41; Mo 0.02 2.50 -1.18; Si -2.23 -0.87 -1.51; Si 2.26 -0.87 -1.52"}}, {"site_under_the_outermost_atoms_Å": 0.5, "the_guest_lies": "beside or over the vacancy, rather than in it", "formation_energy_eV": {"rev-vdW-DF2": -0.81, "RPBE": -0.77, "BEEF-vdW": -0.87, "r²SCAN+rVV10": -0.98, "range": "0.21 eV, 24% of their mean size", "signs": "agree"}, "energy_over_that_at_4.4_Å_eV": {"rev-vdW-DF2": -1.6, "RPBE": -1.75, "BEEF-vdW": -1.77, "r²SCAN+rVV10": -1.88, "range": "0.28 eV, 16% of their mean size", "signs": "agree"}, "in_rev-vdW-DF2": {"move_off_the_site_Å": 1.72, "height_over_the_clean_face's_outermost_atoms_Å": 0.59, "nearest_neighbours_Å": {"Si": [2.57, 2.89, 2.89, 3.04, 3.06], "Mo": [2.9, 2.91]}, "bader_charge_e": 1.32, "largest_move_of_a_film_atom_Å": 1.17, "it_and_its_neighbours_Å": "Sc 0.00 0.00 0.59; Si -0.01 0.89 -1.82; Si -1.36 -2.40 -0.26; Si 1.36 -2.41 -0.25; Mo 2.30 -0.20 -1.17; Mo -2.31 -0.20 -1.17; Si 2.21 2.01 0.06; Si -2.25 2.00 0.05"}}, {"site_under_the_outermost_atoms_Å": 2.5, "the_guest_lies": "in the site", "formation_energy_eV": {"rev-vdW-DF2": 0.59, "RPBE": 0.83, "BEEF-vdW": 0.71, "r²SCAN+rVV10": 0.73, "range": "0.24 eV, 34% of their mean size", "signs": "agree"}, "energy_over_that_at_4.4_Å_eV": {"rev-vdW-DF2": -0.2, "RPBE": -0.16, "BEEF-vdW": -0.19, "r²SCAN+rVV10": -0.17, "range": "0.04 eV, 22% of their mean size", "signs": "agree"}, "in_rev-vdW-DF2": {"move_off_the_site_Å": 0.14, "height_over_the_clean_face's_outermost_atoms_Å": -2.42, "nearest_neighbours_Å": {"Si": [2.61, 2.68, 2.7, 2.71, 2.73, 3.07, 3.09, 3.11], "Mo": [2.7, 2.71, 2.74, 2.74, 2.78]}, "bader_charge_e": 1.26, "largest_move_of_a_film_atom_Å": 0.35, "it_and_its_neighbours_Å": "Sc 0.00 0.00 -2.42; Si -0.04 -2.26 -3.74; Si 2.24 -1.10 -1.45; Mo -0.05 -2.31 -1.02; Si -0.03 2.38 -3.70; Si -0.48 -0.04 0.24; Mo -0.03 0.15 -5.12; Si -2.34 -1.03 -1.47; Mo -0.05 2.40 -1.10; Mo 2.30 1.33 -3.11; Mo -2.36 1.31 -3.10; Si 2.22 -0.96 -4.32; Si 2.08 1.23 -0.50; Si -2.27 -0.96 -4.31"}}, {"site_under_the_outermost_atoms_Å": 4.4, "the_guest_lies": "in the site", "formation_energy_eV": {"rev-vdW-DF2": 0.79, "RPBE": 0.98, "BEEF-vdW": 0.9, "r²SCAN+rVV10": 0.91, "range": "0.19 eV, 21% of their mean size", "signs": "agree"}, "in_rev-vdW-DF2": {"move_off_the_site_Å": 0.24, "height_over_the_clean_face's_outermost_atoms_Å": -4.11, "nearest_neighbours_Å": {"Mo": [2.65, 2.65, 2.78, 2.78, 2.93], "Si": [2.67, 2.67, 2.74, 2.77, 2.84, 2.96, 2.96]}, "bader_charge_e": 1.28, "largest_move_of_a_film_atom_Å": 0.31, "it_and_its_neighbours_Å": "Sc 0.00 0.00 -4.11; Mo 0.00 2.41 -3.01; Mo 0.00 -2.41 -3.01; Si 2.35 -1.20 -3.69; Si -2.35 -1.20 -3.69; Si 0.00 2.25 -5.68; Si 0.00 -2.29 -5.67; Mo -2.33 1.18 -5.05; Mo 2.33 1.18 -5.06; Si -0.01 0.02 -1.27; Mo 0.00 0.02 -7.04; Si -2.22 1.11 -2.49; Si 2.22 1.11 -2.49"}}], "run_times": ["rev-vdW-DF2 single points on a crystal at several volumes in VASP, 3 runs (2 to 3 atoms): 395 to 444 s each on 16 vCPUs (AMD EPYC).", "RPBE single points on a crystal at several volumes in VASP, 3 runs (2 to 3 atoms): 23 to 72 s each on 16 vCPUs (AMD EPYC).", "BEEF-vdW single points on a crystal at several volumes in VASP, 3 runs (2 to 3 atoms): 395 to 589 s each on 16 vCPUs (AMD EPYC).", "r²SCAN+rVV10 single points on a crystal at several volumes in VASP, 3 runs (2 to 3 atoms): 231 to 568 s each on 16 vCPUs (AMD EPYC).", "a search with the learned potential PET-MAD, 5 runs (68 atoms): 62 to 98 s each on 16 vCPUs (AMD EPYC).", "rev-vdW-DF2 relaxation of a slab in VASP, with the learned potential PET-MAD choosing the steps, 8 runs (68 atoms): 604 to 1,597 s each on 16 vCPUs (AMD EPYC, Intel Xeon).", "rev-vdW-DF2 single point on a slab in VASP, with Bader's charges by critic2, 5 runs (68 atoms): 502 to 756 s each on 16 vCPUs (AMD EPYC, Intel Xeon).", "RPBE, BEEF-vdW and r²SCAN+rVV10 single points on a slab in VASP, 5 runs (68 atoms): 2,379 to 4,964 s each on 16 vCPUs (AMD EPYC, Intel Xeon).", "rev-vdW-DF2 test for spin in VASP, 5 runs (68 atoms): 1,057 to 1,674 s each on 16 vCPUs (AMD EPYC, Intel Xeon)."]}